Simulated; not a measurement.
{"title": "The resistivity that dilute Mg adds to Al3Ti", "method": "Plane-wave PAW DFT in our DFT code, at 570 eV with a Fermi–Dirac smearing of 0.1 eV. In a small cell of 64 sites, r²SCAN relaxed each defect from one or more shaken starts with no symmetry, and the lowest end was searched for lower electronic and magnetic states in each functional but LAK, which is run without spin, and only where r²SCAN finds no moment. A moment that gains under 0.01 eV is dropped. That form, and up to two within 0.2 eV of it, were then relaxed with their symmetry held in a large cell of 256 sites at the crystal's own lattice, which chose between them. The resistivity is that of a lone defect in the infinite metal, to all orders in the large cell's self-consistent potential (on 4×4×4 k-points), and is averaged over its equivalent sites and orientations. One at.% is one defect for each 100 of the crystal's atoms. PBEsol, RPBE and LAK take the same structure, scaled to their own volume of the crystal. It's the cold, dilute limit, with no phonons, clusters or Kondo effect, and with no spin–orbit coupling unless that is named.", "our tests": "In our r²SCAN tests on about ten symmetric defects in six good metals, a denser mesh or a smearing of 0.04 eV changed the resistivity by at most 2%, and a cell of half the size by at most 4% (or 5% for one very weak scatterer). On 28 impurities' places, about twice as many fresh starts of the same kinds found nothing lower by more than about 0.01 eV, but other kinds of start often did. The functionals' spread is no bound on the error. Where H, B, C, N, O, F, P, S, Cl or Ar stands for a host atom, it was also searched from farther off that site. That found a lower form or pair at about one site in five, as their records say. Other guests had that search only in a few roomy hosts. About 600 of the searched sites also had a wider search in VASP, which led to a still lower form or pair at about 4% of them, so some of the rest probably have one too.", "lab check": "This method passed its lab check on elemental metals. The main method differed from the measured residual resistivities of 67 solutes and vacancies, in 12 elemental metals, by 30% on average, where our limit for passing is 35%. The 6 vacancies were off by a factor of 1.6 on average (5 too high), and the 12 solutes in cobalt by a factor of 1.6 on average (11 too low). The worst was a magnetic solute, too low by a factor of 4.9 in r²SCAN, but within a quarter in three other functionals. The main method differed from 6 less certain values, among them Ru's only two, by a factor of 2.3 on average. We found no measurement for Rh, Ir or a compound.", "host": {"formula": "Al3Ti", "structure": "D022", "space group": "I4/mmm (139)", "a, b and c in r²SCAN, Å": [3.827, 3.827, 8.556]}, "defects": [{"defect": "Mg on the Ti site", "the added resistivity in the dilute limit, in µΩ·cm per at.%, as a mean over directions": {"r²SCAN": 36.9, "PBEsol": 37.4, "RPBE": 37.3, "LAK": 36.3}, "the methods' range, as % of their mean": 3, "that resistivity along each axis, in r²SCAN": {"a": 32.3, "c": 46.0}, "that resistivity from the small cell, in r²SCAN": {"relaxed": 36.5, "with the host's atoms left on their sites": 32.8}, "the relaxed defect, in r²SCAN": {"nearest atoms' distances from it, Å (and those of their sites in the perfect crystal)": ["4 Al at 2.76 (2.71)", "8 Al at 2.93 (2.87)"], "largest move of a host atom, Å": 0.07, "swelling of the crystal at a fixed number of sites, Å³, from the stress": 6.0, "Bader charge, e": 1.58, "host atoms' median Bader charges, e": {"Ti": 0.89}}, "search": {"starts": 1}}, {"defect": "Mg on the Al site 2b", "the added resistivity in the dilute limit, in µΩ·cm per at.%, as a mean over directions": {"r²SCAN": 2.59, "PBEsol": 2.57, "RPBE": 2.57, "LAK": 2.56}, "the methods' range, as % of their mean": 1, "that resistivity along each axis, in r²SCAN": {"a": 2.21, "c": 3.35}, "that resistivity from the small cell, in r²SCAN": {"relaxed": 2.29, "with the host's atoms left on their sites": 1.5}, "the relaxed defect, in r²SCAN": {"nearest atoms' distances from it, Å (and those of their sites in the perfect crystal)": ["4 Ti at 2.78 (2.71)", "8 Al at 2.88 (2.87)"], "largest move of a host atom, Å": 0.08, "swelling of the crystal at a fixed number of sites, Å³, from the stress": 5.1, "Bader charge, e": 1.48, "host atoms' median Bader charges, e": {"Ti": 0.9}}, "search": {"starts": 1}}, {"defect": "Mg on the Al site 4d", "the added resistivity in the dilute limit, in µΩ·cm per at.%, as a mean over directions": {"r²SCAN": 2.94, "PBEsol": 2.97, "RPBE": 3.01, "LAK": 2.92}, "the methods' range, as % of their mean": 3, "that resistivity along each axis, in r²SCAN": {"a": 2.57, "c": 3.68}, "that resistivity from the small cell, in r²SCAN": {"relaxed": 2.86, "with the host's atoms left on their sites": 2.32}, "the relaxed defect, in r²SCAN": {"nearest atoms' distances from it, Å (and those of their sites in the perfect crystal)": ["4 Al at 2.74 (2.71)", "4 Al at 2.87 (2.87)", "4 Ti at 2.91 (2.87)"], "largest move of a host atom, Å": 0.04, "swelling of the crystal at a fixed number of sites, Å³, from the stress": 5.7, "Bader charge, e": 1.51, "host atoms' median Bader charges, e": {"Ti": 0.89}}, "search": {"starts": 1}}], "where it sits": {"about": "Each place's energy over the lowest one's, in eV, with any host atom that it replaces returned to the crystal. Vibrations are left out, and this doesn't say how much dissolves. The energies depend on the host's chemical potentials, and are given at the two outer bounds, where one of its own point defects costs nothing. A compound that forms a second phase first can stop an eV or more short of either. A functional is left out if those defects lack it, or if in it they would form by themselves. A place that is lowest at both bounds is lowest at any composition, and otherwise these don't settle it.", "at the bound that is rich in Al": {"on the Ti site": {"r²SCAN": 0.0, "PBEsol": 0.0, "RPBE": 0.0}, "on the Al site 2b": {"r²SCAN": 1.28, "PBEsol": 1.17, "RPBE": 1.13}, "on the Al site 4d": {"r²SCAN": 1.43, "PBEsol": 1.32, "RPBE": 1.26}}, "at the bound that is rich in Ti": {"on the Ti site": {"r²SCAN": 1.37, "PBEsol": 1.32, "RPBE": 1.27}, "on the Al site 2b": {"r²SCAN": 0.0, "PBEsol": 0.0, "RPBE": 0.0}, "on the Al site 4d": {"r²SCAN": 0.16, "PBEsol": 0.14, "RPBE": 0.14}}, "halfway between those": {"on the Ti site": {"r²SCAN": 0.05, "PBEsol": 0.07, "RPBE": 0.07}, "on the Al site 2b": {"r²SCAN": 0.0, "PBEsol": 0.0, "RPBE": 0.0}, "on the Al site 4d": {"r²SCAN": 0.16, "PBEsol": 0.14, "RPBE": 0.14}}}, "series": ["The resistivity of Mg in place of an atom in conductors for wiring", "The resistivity of foreign atoms on the Ti site of Al3Ti", "The resistivity of foreign atoms on the Al site 2b of Al3Ti", "The resistivity of foreign atoms on the Al site 4d of Al3Ti"], "structures, in r²SCAN": {"crystal": {"primitive vectors, Å": [[0.0, -3.8266, 0.0], [-3.8266, 0.0, 0.0], [1.9133, -1.9133, -4.2779]], "atoms, Å": ["Ti 0 0 0", "Al -1.9133 -1.9133 0", "Al -1.9133 -3.8266 -2.139", "Al 0 -1.9133 -2.139"], "supercell, in primitive vectors": [[2, -2, -4], [-3, -1, -2], [1, 3, -2]]}, "Mg on the Ti site": {"place in the crystal, Å": [0.0, 0.0, 0.0], "nearest atoms, from there": ["Mg 0 0 0", "Al -1.955 -1.955 0", "Al 1.955 1.955 0", "Al -1.955 1.955 0", "Al 1.955 -1.955 0", "Al -1.975 0 2.166", "Al 0 -1.975 -2.166", "Al 0 1.975 2.166", "Al 1.975 0 -2.166", "Al -1.975 0 -2.166", "Al 0 1.975 -2.166", "Al 0 -1.975 2.166", "Al 1.975 0 2.166", "Ti 0 -3.829 0", "Ti 0 3.829 0", "Ti 3.829 0 0", "Ti -3.829 0 0", "Al 0 0 4.246", "Al 0 0 -4.246"]}, "Mg on the Al site 2b": {"place in the crystal, Å": [-1.913, -1.913, 0.0], "nearest atoms, from there": ["Mg 0 0 0", "Ti 1.968 -1.968 0", "Ti -1.968 -1.968 0", "Ti 1.968 1.968 0", "Ti -1.968 1.968 0", "Al 0 -1.927 2.14", "Al -1.927 0 2.14", "Al 0 1.927 2.14", "Al 0 -1.927 -2.14", "Al 1.927 0 -2.14", "Al 0 1.927 -2.14", "Al 1.927 0 2.14", "Al -1.927 0 -2.14", "Al 0 -3.815 0", "Al 0 3.815 0", "Al 3.815 0 0", "Al -3.815 0 0", "Ti 0 0 4.271", "Ti 0 0 -4.271"]}, "Mg on the Al site 4d": {"place in the crystal, Å": [-1.913, -3.827, -2.139], "nearest atoms, from there": ["Mg 0 0 0", "Al 1.94 -1.94 0", "Al -1.94 -1.94 0", "Al 1.94 1.94 0", "Al -1.94 1.94 0", "Al 0 -1.911 2.144", "Al -1.911 0 -2.144", "Al 1.911 0 -2.144", "Al 0 1.911 2.144", "Ti 1.945 0 2.17", "Ti -1.945 0 2.17", "Ti 0 1.945 -2.17", "Ti 0 -1.945 -2.17", "Al 0 -3.812 -0.001", "Al 0 3.812 -0.001", "Al 3.812 0 0.001", "Al -3.812 0 0.001", "Al 0 0 4.287", "Al 0 0 -4.287"]}}, "run_times": ["r²SCAN relaxation of the perfect crystal in our DFT code (4 atoms): 9 s on 8 vCPUs (AMD EPYC).", "r²SCAN relaxations from several starts, without symmetry, in our DFT code, 3 runs (64 atoms): 236 to 515 s each on 16 vCPUs (AMD EPYC, Intel Xeon).", "r²SCAN search for lower electronic states in our DFT code, 3 runs (64 atoms): 228 to 467 s each on 16 vCPUs (AMD EPYC, AMD EPYC 9755, Intel Xeon).", "PBEsol stresses of the perfect crystal, for its volume, in our DFT code (4 atoms): 13 s on 8 vCPUs (AMD EPYC).", "PBEsol search for lower electronic states in our DFT code, 3 runs (64 atoms): 76 to 236 s each on 16 vCPUs (AMD EPYC, AMD EPYC 9755, Intel Xeon Platinum 8259CL).", "RPBE stresses of the perfect crystal, for its volume, in our DFT code (4 atoms): 13 s on 8 vCPUs (AMD EPYC).", "RPBE search for lower electronic states in our DFT code, 3 runs (64 atoms): 71 to 281 s each on 16 vCPUs (AMD EPYC 9R45, Intel Xeon, Intel Xeon 6975P-C).", "r²SCAN relaxation in our DFT code, 3 runs (256 atoms): 120 to 293 s each on 16 vCPUs (AMD EPYC, AMD EPYC 9R45, Intel Xeon 6975P-C).", "r²SCAN residual resistivity in our DFT code, 7 runs (64 to 256 atoms): 47 to 1,396 s each on 16 vCPUs (AMD EPYC, Intel Xeon, Intel Xeon 6975P-C).", "PBEsol residual resistivity in our DFT code (256 atoms): 499 s on 16 vCPUs (Intel Xeon 6975P-C).", "RPBE residual resistivity in our DFT code (256 atoms): 574 s on 16 vCPUs (Intel Xeon 6975P-C).", "LAK stresses of the perfect crystal, for its volume, in our DFT code (4 atoms): 37 s on 8 vCPUs (Intel Xeon).", "LAK residual resistivity in our DFT code, 2 runs (256 atoms): 760 to 803 s each on 16 vCPUs (AMD EPYC 9755, Intel Xeon 6975P-C).", "r²SCAN single point on the perfect supercell in our DFT code, 2 runs (64 to 256 atoms): 8 to 66 s each on 16 vCPUs (AMD EPYC).", "PBEsol single point on the perfect supercell in our DFT code (256 atoms): 54 s on 16 vCPUs (AMD EPYC).", "RPBE single point on the perfect supercell in our DFT code (256 atoms): 39 s on 16 vCPUs (AMD EPYC).", "r²SCAN stresses of the perfect crystal, for its volume, in our DFT code (4 atoms): 23 s on 8 vCPUs (AMD EPYC).", "r²SCAN residual resistivity in our DFT code, in which at least one calculation stopped for want of memory, 2 runs: 850 to 856 s each on 16 vCPUs (AMD EPYC 9755, Intel Xeon Platinum 8488C).", "r²SCAN residual resistivity in our DFT code, 2 runs (256 atoms): 32 to 39 s each on one H100.", "PBEsol residual resistivity in our DFT code, in which at least one calculation stopped for want of memory, 2 runs: 615 to 735 s each on 16 vCPUs (AMD EPYC 9755, Intel Xeon 6975P-C).", "PBEsol residual resistivity in our DFT code, 2 runs (256 atoms): 24 to 32 s each on one H100.", "RPBE residual resistivity in our DFT code, in which at least one calculation stopped for want of memory, 2 runs: 600 to 674 s each on 16 vCPUs (Intel Xeon, Intel Xeon 6975P-C).", "RPBE residual resistivity in our DFT code, 2 runs (256 atoms): 29 to 31 s each on one H100.", "LAK residual resistivity in our DFT code, in which at least one calculation stopped for want of memory: 370 s on 16 vCPUs (Intel Xeon 6975P-C).", "LAK residual resistivity in our DFT code (256 atoms): 36 s on one H100."]}